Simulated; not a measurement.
{"formula": "La3MnGaS7", "space_group": "P6_3", "property": "effective masses", "method": {"name": "r²SCAN without spin–orbit coupling or phonons, as the bare bands' conductivity masses, averaged over each edge's carriers at 300 K", "program": "The DFT code and BoltzTraP2 26.3.1", "known_error": "We have no test on magnets or on bands as narrow as its electrons' and holes', whose masses depend strongly on the functional, and whose real carriers often hop as small polarons."}, "notes": ["A carrier's mass is the harmonic mean over directions.", "The distance to the next band is the least at one k-point, among the states within 0.1 eV of the edge.", "Spin–orbit coupling splits a degenerate valence top, and can make the holes' density-of-states mass lighter.", "The moments are held in their order, which a real crystal may have lost at 300 K. Another order, even of nearly the same energy, can halve or double a heavy mass.", "Coordinates of k are in the reciprocal axes of the conventional cell.", "The remaining notes are on the crystal's structure and ground state.", "r²SCAN can choose the wrong magnetic order, or give one to a crystal that really has none."], "caution": "Some of these results are doubtful; see the notes after them.", "values": {"electron_mass_mₑ": 4.9, "electron_masses_by_direction_mₑ": {"in the ab plane": 11, "along c": 2.4}, "electron_density_of_states_mass_mₑ": 7.6, "effective_density_of_conduction_states_at_300_K_per_cm3": 5.2e+20, "conduction_bottom_at": "L", "distance_to_the_next_conduction_band_of_its_spin_eV": 0.0, "hole_mass_mₑ": 4.6, "hole_masses_by_direction_mₑ": {"in the ab plane": 4.6, "along c": 4.8}, "hole_density_of_states_mass_mₑ": 6.7, "effective_density_of_valence_states_at_300_K_per_cm3": 4.3e+20, "valence_top_at": "A", "distance_to_the_next_valence_band_of_its_spin_eV": 0.0}, "structure": {"cell": {"a": 10.266, "c": 6.068}, "sites": [["La", "6c", 0.1394, 0.3748, 0], ["Mn", "2a", 0, 0, 0.2186], ["Ga", "2b", "1/3", "2/3", 0.5814], ["S", "2b", "1/3", "2/3", 0.2131], ["S", "6c", 0.0883, 0.2334, 0.4602], ["S", "6c", 0.1003, 0.5823, 0.7291]], "relaxed_in": "r²SCAN", "starting_structure": "a measured one from the Crystallography Open Database"}, "ground_state": {"method": "r²SCAN", "program": "dft", "energy_above_hull_meV_per_atom": 0, "magnetic_order": "antiferromagnetic"}, "notes_on_the_results": {"notes": ["Two bands of one spin meet at the valence top.", "HSE06 puts the conduction bottom near k = (0.3, 0.3, 0), so the electrons' masses may differ from these.", "The remaining notes are on the crystal's structure and ground state.", "Without a U, the gap in r²SCAN of a compound with moments on an open d shell can be several times too narrow."]}, "run_times": {"this_property": ["r²SCAN single point with band energies, 6 runs (24 atoms, 96 k-points, spin-polarised): from 25 s (bands at 1 k-point) to 4.7 min (bands at 320 k-points) on 16 vCPUs (AMD EPYC), summing to 16 min.", "BoltzTraP2, band interpolation and Boltzmann transport (24 atoms, 16 bands, 313 irreducible k-points): 8 s on 4 vCPUs (AMD EPYC).", "Together these used 4.3 vCPU-hours."]}}